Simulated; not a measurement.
{"formula": "Cs2PbGeO4", "space_group": "Pmmn", "property": "refractive index and optical absorption", "method": {"name": "r²SCAN with spin–orbit coupling, by independent particles, with the shift that would give HSE06's gap without the coupling, and without excitons, local fields or phonons", "program": "dft", "known_error": "In our tests it missed 15 measured gaps of compounds of Tl, Pb or Bi by 0.4 eV on average, mostly too low, and eight refractive indices were 4% too high."}, "notes": ["Each transition is smeared by 0.1 eV, which limits how well an onset is placed.", "The remaining notes are on the crystal's structure and ground state.", "The gap in r²SCAN is typically 20 to 30% too narrow, by our tests.", "With spin–orbit coupling a gap in r²SCAN is usually too narrow, so it needn't be nearer the real one than the gap without."], "values": {"refractive_index_at_long_wavelengths": 1.9, "electronic_permittivity": 3.6, "refractive_index_at_589_nm": 1.95, "refractive_index_at_589_nm_by_polarisation": {"along a": 1.96, "along b": 1.99, "along c": 1.92}, "birefringence_at_long_wavelengths": 0.056, "birefringence_at_589_nm": 0.07, "abbe_number": 21, "onset_of_direct_absorption_at_1_per_μm_eV": 4.1, "onset_above_band_gap_eV": 0.32, "onset_of_direct_absorption_at_10_per_μm_eV": 4.22, "direct_absorption_at_589_nm_per_μm": 0, "efficiency_of_an_ideal_solar_cell_0.5_μm_thick_by_direct_absorption_percent": 0.0}, "structure": {"origin_choice": 2, "cell": {"a": 6.18, "b": 8.055, "c": 6.888}, "sites": [["Cs", "4e", 0.25, 0.0099, 0.221], ["Pb", "2a", 0.25, 0.25, 0.7158], ["Ge", "2b", 0.25, 0.75, 0.6473], ["O", "4e", 0.25, 0.5654, 0.7806], ["O", "4f", 0.5151, 0.25, 0.5057]], "relaxed_in": "r²SCAN", "starting_structure": "a calculated one from the Alexandria database"}, "ground_state": {"method": "r²SCAN", "program": "dft", "energy_above_hull_meV_per_atom": 39, "magnetic_order": "none"}, "notes_on_the_results": {"notes": ["Every transition is moved up by 0.75 eV, which without the coupling would make the least direct gap 4.41 eV, as in HSE06. The coupling narrows r²SCAN's least direct gap by 0.31 eV, to 3.36 eV, which the shift makes 4.10 eV. It narrows r²SCAN's band gap by 0.36 eV, and the same change turns the 4.14 eV in HSE06 into 3.78 eV.", "Up to 11 eV, the mean ε₂, smoothed by 0.1 eV, has peaks of 3.9 at 6.0 eV, 2.2 at 7.0 eV and 2.7 at 8.0 eV.", "Without the coupling, by the same functional and shift, absorption would reach 1 per μm at 4.41 eV, which is 0.27 eV above its band gap of 4.14 eV; the index at 589 nm would be 1.93; the Abbe number would be 24.0; a film's efficiency would be 0.0%."]}, "run_times": {"this_property": ["r²SCAN single point (16 atoms, 36 k-points): 11 s on 4 vCPUs (Intel Xeon).", "HSE06 single point with band energies (16 atoms, 3×3×3 k-mesh, bands at 9 k-points): 22 s on 16 vCPUs (Intel Xeon).", "r²SCAN+SOC single point with band energies (16 atoms, 36 k-points, with a search for the band edges over many further k-points): 34 s on 16 vCPUs (Intel Xeon).", "r²SCAN+SOC single point with independent-particle optics (16 atoms, 64 k-points, 1,728-point k-mesh for the optics, 270 bands): 20 min on 16 vCPUs (Intel Xeon).", "r²SCAN single point with independent-particle optics (16 atoms, 64 k-points, 1,728-point k-mesh for the optics, 135 bands): 85 s on 16 vCPUs (Intel Xeon).", "r²SCAN single point with independent-particle optics (16 atoms, 48 k-points, 24-point k-mesh for the optics, 135 bands, k·p interpolation between the k-points): 60 s on 4 vCPUs (Intel Xeon).", "Together these used 6.1 vCPU-hours."]}}